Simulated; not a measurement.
{"formula": "KCuCl2F", "space_group": "I4/mcm", "property": "relaxed structure and formation energy", "method": {"name": "r²SCAN", "program": "dft", "known_error": "On oxides and halides in our tests, it missed measured formation enthalpies by 0.07 eV per atom and volumes by 1% on average. Its competing phases and elements may have used any of our builds. Put on one zero, their energies agreed within 0.13 meV per atom in nine of ten, but about one magnetic run in fifty ended in another state."}, "notes": ["A learned potential took the relaxation's first steps, and DFT finished it. No distortion of lower symmetry was looked for, except any that an order of spins or orbitals brings, so the crystal may be unstable against one.", "The hull is built from a list of measured and predicted phases of these elements, in the same method. Most of those were relaxed by a learned potential and then loosely by DFT, which in a few left the potential's cell as it was.", "In our tests the cohesive energies of 22 transition metals missed by 0.4 eV per atom on average, and a compound carries its elements' errors in proportion.", "The formation energy is relative to bcc K, fcc Cu, Cl₂ molecules and F₂ molecules.", "Our list of phases has no other structure of this formula, so none was compared.", "Its gap is called direct or indirect in the zone of the magnetic cell, which is twice as large as the crystal's primitive cell and folds its bands.", "r²SCAN can choose the wrong magnetic order, or give one to a crystal that really has none."], "caution": "Some of these results are doubtful; see the notes after them.", "values": {"formation_energy_eV_per_atom": -1.688, "energy_above_hull_meV_per_atom": 21, "cohesive_energy_eV_per_atom": 3.33, "band_gap_eV": 1.02, "gap_is_direct": false, "least_direct_gap_eV": 1.04, "density_g_per_cm3": 3.17, "volume_Å3_per_atom": 20.14, "magnetic_order": "antiferromagnetic", "kind_of_order_is_decided_in_this_method": true, "net_moment_μB_per_formula_unit": 0.0, "dimensions_of_bonding": 3, "is_polar": false, "nearest_neighbours_Å": {"Cu–F": 1.93, "Cu–Cl": 2.26, "K–Cl": 3.21}, "neighbours": {"K": "8 Cl at 3.21 Å [KCl₈ cube]", "Cu": "2 F at 1.93 Å (180° apart) and 4 Cl (2 at 2.26 and 2 at 2.85 Å) [CuF₂Cl₄ octahedron, uneven bonds]", "Cl": "2 Cu at 2.26 and 2.85 Å (180° apart) and 4 K at 3.21 Å", "F": "2 Cu at 1.93 Å (180° apart)"}, "shortest_distances_of_other_pairs_Å": {"K–K": 3.86, "Cu–Cu": 3.86}, "lowest_mixture_of_other_formulas": [{"formula": "K2CuCl2F2", "space_group": "Cmce", "share_of_atoms": 0.7, "formation_energy_eV_per_atom": -2.118, "structure_is_from": "the Materials Project"}, {"formula": "CuCl2", "space_group": "C2/m", "share_of_atoms": 0.3, "formation_energy_eV_per_atom": -0.755, "structure_is_from": "the Materials Project"}], "energy_above_that_mixture_meV_per_atom": 21}, "structure": {"cell": {"a": 7.227, "c": 7.713}, "sites": [["K", "4a", 0, 0, 0.25], ["Cu", "4d", 0, 0.5, 0], ["Cl", "8h", 0.2211, 0.7211, 0], ["F", "4b", 0, 0.5, 0.25]], "relaxed_in": "r²SCAN", "before_relaxation": {"source": "a calculated one, made by putting other elements into a structure from the Materials Project or the Crystallography Open Database and relaxing it with the learned potential PET-OMat", "space_group": "I4/mcm", "cell": {"a": 7.303, "c": 7.911}, "sites": [["K", "4a", 0, 0, 0.25], ["Cu", "4d", 0, 0.5, 0], ["Cl", "8h", 0.2171, 0.7171, 0], ["F", "4b", 0, 0.5, 0.25]]}}, "notes_on_the_results": {"notes": ["Through its 4 Cl and 2 F, Cu shares corners with 6 Cu (Cu–F/Cl–Cu 180°). That count leaves out K.", "Without a U, the gap in r²SCAN of a compound with moments on an open d shell can be several times too narrow."]}, "run_times": {"relaxation_and_ground_state": ["r²SCAN single point, 6 runs (10 atoms): from 10 s to 29 s (both of those: 5×5×5 k-mesh, spin-polarised, light settings) on 4 vCPUs (Intel Xeon), summing to 1.9 min.", "r²SCAN single point, 7 runs (spin-polarised): from 9 s (20 atoms, 96 k-points, light settings) to 30 s (20 atoms, 108 k-points, light settings) on 16 vCPUs (Intel Xeon), summing to 1.8 min.", "r²SCAN relaxation, 2 runs (spin-polarised): 7 s (20 atoms, 48 k-points, 5 steps) and 14 s (10 atoms, 192 k-points, 6 steps) on 16 vCPUs.", "r²SCAN single point with band energies, 2 runs (20 atoms, 5×5×5 k-mesh, spin-polarised): 21 s (bands at 26 k-points) and 21 s (bands at 10 k-points) on 16 vCPUs (Intel Xeon).", "Together these used 53 vCPU-minutes."]}}